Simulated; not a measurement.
{"series": "Al(CH3)3* + CuCl* → Al(CH3)3Cl* + Cu*, on the clean faces of conductors", "what_changes": "the face", "about": "These values are gathered from the members' own records, and the series may have further members that aren't given here. A pair of members is compared in the methods that have both. The methods disagree on it if two put it in opposite orders, each by more than any stated margin, and it's otherwise too close to tell if one is within that margin. Signs are counted likewise. A percentage is null where the mean size is within the margin. Agreement between methods doesn't show that they're right.", "quantities": [{"quantity": "the reaction's energy, in eV", "methods_and_checks": ["Plane-wave PAW DFT. rev-vdW-DF2 made the structures and vibrations, from starts that learned potentials proposed, and r²SCAN+rVV10, optB88-vdW and RPBE are single points on those structures. optB88-vdW is close kin to rev-vdW-DF2, so their agreement shows little, and RPBE has no dispersion, so it binds large fragments too weakly. A star marks what is adsorbed. Each fragment is alone in its cell on a clean face, where a film that grows is crowded and rough. Energies are electronic, with no zero-point energy unless they say so. Against 9 binding energies of H, O and small molecules on Ru, Rh and Ir, derived from measurements, the mean absolute error was 0.33 eV (29% of the mean size) in rev-vdW-DF2, 0.49 (43%) in r²SCAN+rVV10, 0.33 (29%) in optB88-vdW and 0.29 (25%) in RPBE. In rev-vdW-DF2, all of them were too strong. RPBE's error is mostly that of NH₃ and two alkanes, which it binds too weakly or not at all. In rev-vdW-DF2, 7 differences between them of over 0.2 eV (0.61 on average) were 25% off, and 100% had the right sign. So rev-vdW-DF2 missed our pass mark (0.2 eV and 25%, with differences under 50% off and 85% right in sign). Trends between faces are barely tested. No measured case had a halogen, a precursor or a large ligand, or was on Mo or a compound. In all 26 whole reactions that were checked against tabulated enthalpies (of metal halides, carbonyls and RuO₄), all four methods put the way from the gaseous precursor to the film too far uphill, by a mean 1.6 to 1.9 eV a molecule (47% to 57% of the mean size). Their spread doesn't show this error, and how it's shared among the steps is unknown."], "members": [{"member": "Cu(111)", "rev-vdW-DF2": 0.23, "r²SCAN+rVV10": 0.37, "optB88-vdW": 0.18, "RPBE": 0.05}, {"member": "η₂-CuAl(001)", "rev-vdW-DF2": 0.47, "r²SCAN+rVV10": 0.76, "optB88-vdW": 0.35, "RPBE": 0.33}, {"member": "θ-CuAl₂(001)", "note": "Cu* moves distant atoms of the slab by up to 0.63 Å, so its energy may include a change of the face itself.", "rev-vdW-DF2": 0.16, "r²SCAN+rVV10": 0.11, "optB88-vdW": 0.08, "RPBE": 0.11}, {"member": "θ-CuAl₂(101)", "rev-vdW-DF2": 0.15, "r²SCAN+rVV10": 0.3, "optB88-vdW": 0.07, "RPBE": -0.05}]}, {"quantity": "the barrier, as the rise from the reactants to the highest of them, the top and the products, in eV"}]}